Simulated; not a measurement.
{"formula": "TlCa3Fe2O8", "space_group": "Pmm2", "property": "band gap", "method": {"name": "HSE06, without phonons or spin–orbit coupling", "program": "dft", "known_error": "In our tests HSE06 left no gap in two magnets that are measured to have one of about 1 eV or more."}, "notes": ["The calculation keeps the crystal's symmetry, so it could miss a gap that needs orbitals or charges to order, or atoms to pair.", "The remaining notes are on the crystal's structure and ground state.", "r²SCAN+U can choose the wrong magnetic order, or give one to a crystal that really has none."], "caution": "The crystal's structure or ground state is in some doubt; see the notes after the results.", "values": {"band_gap_eV": 0.0, "sizes_of_the_largest_moments_within_atomic_spheres_μB": {"Fe": 3.62, "O": 0.13}}, "structure": {"cell": {"a": 3.738, "b": 12.274, "c": 3.745}, "sites": [["Tl", "1a", 0, 0, 0], ["Ca", "1d", 0.5, 0.5, 0.4352], ["Ca", "2h", 0.5, 0.1987, 0.4475], ["Fe", "2g", 0, 0.3427, 0.9376], ["O", "1b", 0, 0.5, 0.9355], ["O", "1c", 0.5, 0, 0.3873], ["O", "2g", 0, 0.1663, 0.9087], ["O", "2g", 0, 0.3349, 0.4367], ["O", "2h", 0.5, 0.3347, 0.94]], "relaxed_in": "r²SCAN+U (U = 2.5 eV on Fe)", "starting_structure": "a calculated one, made by putting other elements into a structure from the Materials Project or the Crystallography Open Database and relaxing it with the learned potential PET-OMat"}, "ground_state": {"method": "r²SCAN+U", "program": "dft", "energy_above_hull_meV_per_atom": 42, "band_gap_eV": 0.0, "band_gap_with_spin_orbit_eV": 0.0, "magnetic_order": "antiferromagnetic"}, "notes_on_the_results": {"notes": ["The remaining notes are on the crystal's structure and ground state.", "The crystal comes out as a metal with its U, which suits insulators: a U favours moments, and an order of charges or orbitals that would open a gap can be missed."]}, "run_times": {"this_property": ["HSE06 single point with band energies, 2 runs (14 atoms, 96 k-points, bands at 3 k-points, spin-polarised): 2.7 to 4.1 min each on 16 vCPUs (Intel Xeon).", "PBEsol+U single point, 2 runs (14 atoms, 18 k-points, spin-polarised): 13 to 14 s each on 4 vCPUs (Intel Xeon).", "PBEsol+U search for the lowest filling of the orbitals (14 atoms, 18 k-points, spin-polarised, light settings): 16 s on 4 vCPUs (Intel Xeon).", "Together these used 1.9 vCPU-hours."]}}